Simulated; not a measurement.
{"formula": "Li2PtTeO6", "space_group": "Pnn2", "property": "orbital make-up of the electronic states", "method": {"name": "r²SCAN, with Löwdin's projections of the states", "program": "our DFT code", "known_error": "In our tests on 61 crystals, our DFT code and VASP agreed within 0.05 eV on a centre and 1 point on a share nine times in ten, but another choice of orbitals often changes a share by 10 to 60% of itself, and typically moves a centre by 0.1 eV, or by 0.3 for an early metal's d and 0.7 for a metal's p."}, "notes": ["Our DFT code projects the states on free atoms' orbitals, made orthogonal by Löwdin's method, and our own script averages over energy, so counts and shares are approximate.", "A shell's centre is the mean energy of the middle 80% of its filled states, over all its element's atoms, and its marks are the means around their 10% and 90% points. Its count includes its share of the bonds, so a formally empty shell has one too.", "What a shell has below the lowest energy that is counted, as in the 2s bands of N, O and F, is left out, so its count can be short.", "Energies are from the valence-band top, and states are counted down to −12 eV, or −17 for Te 5s. A shell may have gaps between its marks, so its centre is a mean and needn't be a level. Weight in a distant band can pull a mark far out, and the centre too.", "The shares of the highest filled and the lowest empty state are means over any states that are degenerate with them. Those within 0.3 eV can differ, since a flatter band nearby can outweigh that state.", "The rest of the states lies in shells that aren't named, such as most elements' outer s, or in no orbital, as between the atoms. Most metals' empty p shells aren't projected on, so their neighbours' counts and shares take in part of that weight.", "These states are calculated without spin–orbit coupling, which would split Pt 5d and Te 5p.", "The remaining notes are on the crystal's structure and ground state.", "In our tests on compounds of Rh, Ir, Pd, Pt or Au with oxygen or a halogen, the gap in r²SCAN was typically 30 to 50% narrower than HSE06's, which may itself be too wide."], "structure": {"cell": {"a": 4.81, "b": 5.182, "c": 8.374}, "sites": [["Li", "2a", 0, 0, 0], ["Li", "2b", 0, 0.5, 0.3953], ["Pt", "2a", 0, 0, 0.6024], ["Te", "2b", 0, 0.5, 0.7885], ["O", "4c", 0.2052, 0.3348, 0.6136], ["O", "4c", 0.2116, 0.8199, 0.7758], ["O", "4c", 0.2456, 0.3311, 0.9392]], "relaxed_in": "r²SCAN", "starting_structure": "a calculated one from the Open Quantum Materials Database"}, "values": {"filled_shells": {"Pt 5d": {"electrons_per_atom": 7.6, "centre_eV": -3.66, "lower_mark_eV": -7.0, "upper_mark_eV": -0.4}, "Te 5s": {"electrons_per_atom": 0.8, "centre_eV": -10.31, "lower_mark_eV": -10.7, "upper_mark_eV": -5.9}, "Te 5p": {"electrons_per_atom": 1.3, "centre_eV": -6.25, "lower_mark_eV": -7.4, "upper_mark_eV": -3.0}, "O 2p": {"electrons_per_atom": 5.0, "centre_eV": -3.52, "lower_mark_eV": -6.8, "upper_mark_eV": -1.1}}, "shares_within_0.3_eV_of_the_valence_band_top_percent": {"O 2p": 64, "Pt 5d": 34, "the rest": 2}, "shares_within_0.3_eV_of_the_conduction_band_bottom_percent": {"O 2p": 42, "Pt 5d": 35, "Te 5s": 9, "Te 5p": 3, "the rest": 11}, "shares_of_the_highest_filled_state_percent": {"O 2p": 65, "Pt 5d": 34, "Te 5p": 1, "the rest": 1}, "shares_of_the_lowest_empty_state_percent": {"O 2p": 44, "Pt 5d": 33, "Te 5s": 11, "Te 5p": 2, "the rest": 10}}, "ground_state": {"method": "r²SCAN", "program": "our DFT code", "energy_above_hull_meV_per_atom": 0, "magnetic_order": "none"}, "run_times": {"this_property": ["Our DFT code, r²SCAN single point with density of states (20 atoms, 75 k-points, 924-point k-mesh for the density of states): 38 s on 16 vCPUs (Intel Xeon)."]}}